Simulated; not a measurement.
{"formula": "V3(PO4)2", "space_group": "P2_1/c", "property": "Bader charges", "method": {"name": "r²SCAN+U (U = 1 eV on V), with Bader's analysis of the density", "program": "our DFT code", "known_error": "In our tests on over 100 crystals, our DFT code's and VASP's mean charges of an element differed by 0.01 e in the median, and by about 0.3 e at most, in perchlorates, where our DFT code's match a calculation with all the electrons."}, "notes": ["A Bader charge is not an oxidation state: in a salt it's usually smaller, and in an alloy it also counts how the atoms share the space.", "Our own script averages the atoms' charges, and gives any maximum of the density on a bond between two like atoms of a non-metal or metalloid to those atoms.", "The remaining notes are on the crystal's structure and ground state.", "In our tests on oxides, the gap in r²SCAN with a U missed measured ones by 0.5 eV on average, and was about as often too wide as too narrow.", "r²SCAN+U can choose the wrong magnetic order, or give one to a crystal that really has none."], "structure": {"cell": {"a": 5.327, "b": 8.265, "c": 9.184, "beta": 124.16}, "sites": [["V", "2a", 0, 0, 0], ["V", "4e", 0.0019, 0.1433, 0.6118], ["P", "4e", 0.348, 0.6994, 0.3092], ["O", "4e", 0.2018, 0.5831, 0.1515], ["O", "4e", 0.2069, 0.629, 0.7484], ["O", "4e", 0.2652, 0.6469, 0.4389], ["O", "4e", 0.3085, 0.2036, 0.1012]], "relaxed_in": "r²SCAN+U (U = 1 eV on V)", "starting_structure": "a calculated one from the Materials Project"}, "values": {"mean_charges_e": {"V": 1.57, "P": 3.88, "O": -1.56}, "mean_basin_volumes_Å3": {"V": 12.0, "P": 2.8, "O": 15.5}}, "ground_state": {"method": "r²SCAN+U", "program": "our DFT code", "energy_above_hull_meV_per_atom": 81, "magnetic_order": "antiferromagnetic"}, "notes_on_the_results": {"notes": ["The remaining notes are on the crystal's structure and ground state.", "Another structure of this formula, one from the Materials Project in space group P2_1/c too but with its atoms arranged differently, lies 57 meV per atom below the crystal."]}, "run_times": {"this_property": ["Our DFT code, r²SCAN+U single point with Bader charges (52 atoms, 60 k-points, spin-polarised): 4.0 min on 16 vCPUs (AMD EPYC)."]}}